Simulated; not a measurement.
{"formula": "MgB2C2", "space_group": "Pnnm", "property": "shifts of the vibrations at Γ with pressure", "method": {"name": "harmonic modes at Γ, from force constants by perturbation theory in r²SCAN, in cells with 2% less and more volume, with the shape and atoms relaxed", "program": "The DFT code, with our own scripts for the modes and their slopes", "known_error": "In our tests on 14 insulators without moments, half of 62 measured slopes, all under 10 cm⁻¹ per GPa, were met within 0.4, and nine in ten within 1.1."}, "notes": ["A Grüneisen parameter is −d ln ν/d ln V, and a slope is that times the frequency over the bulk modulus, both at zero pressure and 0 K.", "In our tests, two codes' Grüneisen parameters differed by up to 0.15 for lines above 170 cm⁻¹, and mostly by up to 0.4 for those from 90 to 150, and none under 90 was compared. For a line near 90 cm⁻¹ that pressure softens fast, they were −5.9 and −4.4.", "Polar modes are taken at their transverse frequencies.", "The remaining notes are on the crystal's structure and ground state.", "The gap in r²SCAN is typically 20 to 30% too narrow, by our tests."], "values": {"highest_mode_slope_cm-1_per_GPa": 4.9, "highest_mode_gruneisen_parameter": 0.52, "least_gruneisen_parameter_of_modes_from_50_cm-1": 0.13, "modes": [{"frequency_cm-1": 152, "symmetry": "Ag", "allowed_in": "Raman", "gruneisen_parameter": 1.3, "slope_cm-1_per_GPa": 1.6, "kinetic_energy_and_motion": "C 51%, B 49%"}, {"frequency_cm-1": 188, "symmetry": "B2g", "allowed_in": "Raman", "gruneisen_parameter": 1.98, "slope_cm-1_per_GPa": 3.0, "kinetic_energy_and_motion": "C 52%, B 48%"}, {"frequency_cm-1": 220, "symmetry": "B3u", "allowed_in": "infrared", "gruneisen_parameter": 2.29, "slope_cm-1_per_GPa": 4.1, "kinetic_energy_and_motion": "Mg 64%, B 22%"}, {"frequency_cm-1": 221, "symmetry": "B2u", "allowed_in": "infrared", "gruneisen_parameter": 2.49, "slope_cm-1_per_GPa": 4.5, "kinetic_energy_and_motion": "Mg 98%"}, {"frequency_cm-1": 250, "symmetry": "Au", "allowed_in": "neither Raman nor infrared", "gruneisen_parameter": 1.71, "slope_cm-1_per_GPa": 3.5, "kinetic_energy_and_motion": "Mg 100%"}, {"frequency_cm-1": 311, "symmetry": "B1u", "allowed_in": "infrared", "gruneisen_parameter": 1.73, "slope_cm-1_per_GPa": 4.4, "kinetic_energy_and_motion": "Mg 65%, B 17%, C 17%"}, {"frequency_cm-1": 322, "symmetry": "B1g", "allowed_in": "Raman", "gruneisen_parameter": 1.58, "slope_cm-1_per_GPa": 4.1, "kinetic_energy_and_motion": "C 53%, B 47%"}, {"frequency_cm-1": 369, "symmetry": "B3u", "allowed_in": "infrared", "gruneisen_parameter": 2.25, "slope_cm-1_per_GPa": 6.8, "kinetic_energy_and_motion": "C 56%, Mg 40%"}, {"frequency_cm-1": 404, "symmetry": "B2u", "allowed_in": "infrared", "gruneisen_parameter": 2.1, "slope_cm-1_per_GPa": 6.9, "kinetic_energy_and_motion": "Mg 65%, C 24%"}, {"frequency_cm-1": 408, "symmetry": "Ag", "allowed_in": "Raman", "gruneisen_parameter": 1.21, "slope_cm-1_per_GPa": 4.0, "kinetic_energy_and_motion": "C 89%"}, {"frequency_cm-1": 467, "symmetry": "B3u", "allowed_in": "infrared", "gruneisen_parameter": 0.8, "slope_cm-1_per_GPa": 3.1, "kinetic_energy_and_motion": "Mg 57%, C 33%"}, {"frequency_cm-1": 529, "symmetry": "B3g", "allowed_in": "Raman", "gruneisen_parameter": 0.3, "slope_cm-1_per_GPa": 1.3, "kinetic_energy_and_motion": "B 55%, C 45%"}, {"frequency_cm-1": 530, "symmetry": "Au", "allowed_in": "neither Raman nor infrared", "gruneisen_parameter": 0.31, "slope_cm-1_per_GPa": 1.3, "kinetic_energy_and_motion": "B 55%, C 45%"}, {"frequency_cm-1": 700, "symmetry": "Ag", "allowed_in": "Raman", "gruneisen_parameter": 0.13, "slope_cm-1_per_GPa": 0.7, "kinetic_energy_and_motion": "B 84%, C 16%"}, {"frequency_cm-1": 718, "symmetry": "B3u", "allowed_in": "infrared", "gruneisen_parameter": 0.24, "slope_cm-1_per_GPa": 1.4, "kinetic_energy_and_motion": "B 77%, C 18%"}, {"frequency_cm-1": 782, "symmetry": "B2u", "allowed_in": "infrared", "gruneisen_parameter": 0.15, "slope_cm-1_per_GPa": 0.9, "kinetic_energy_and_motion": "B 61%, C 39%"}, {"frequency_cm-1": 804, "symmetry": "B1g", "allowed_in": "Raman", "gruneisen_parameter": 0.24, "slope_cm-1_per_GPa": 1.6, "kinetic_energy_and_motion": "B 57%, C 43%"}, {"frequency_cm-1": 1025, "symmetry": "B1g", "allowed_in": "Raman", "gruneisen_parameter": 0.52, "slope_cm-1_per_GPa": 4.3, "kinetic_energy_and_motion": "C 99%; stretches B–C"}, {"frequency_cm-1": 1027, "symmetry": "B2u", "allowed_in": "infrared", "gruneisen_parameter": 0.49, "slope_cm-1_per_GPa": 4.1, "kinetic_energy_and_motion": "C 98%; stretches B–C"}, {"frequency_cm-1": 1034, "symmetry": "B3g", "allowed_in": "Raman", "gruneisen_parameter": 0.72, "slope_cm-1_per_GPa": 6.0, "kinetic_energy_and_motion": "C 55%, B 45%; stretches B–C"}, {"frequency_cm-1": 1034, "symmetry": "Au", "allowed_in": "neither Raman nor infrared", "gruneisen_parameter": 0.71, "slope_cm-1_per_GPa": 6.0, "kinetic_energy_and_motion": "C 55%, B 45%; stretches B–C"}, {"frequency_cm-1": 1062, "symmetry": "B1g", "allowed_in": "Raman", "gruneisen_parameter": 0.43, "slope_cm-1_per_GPa": 3.8, "kinetic_energy_and_motion": "B 95%; stretches B–C"}, {"frequency_cm-1": 1078, "symmetry": "B2u", "allowed_in": "infrared", "gruneisen_parameter": 0.52, "slope_cm-1_per_GPa": 4.6, "kinetic_energy_and_motion": "B 95%; stretches B–C"}, {"frequency_cm-1": 1141, "symmetry": "B1u", "allowed_in": "infrared", "gruneisen_parameter": 0.53, "slope_cm-1_per_GPa": 4.9, "kinetic_energy_and_motion": "B 52%, C 48%; stretches B–C"}, {"frequency_cm-1": 1142, "symmetry": "B2g", "allowed_in": "Raman", "gruneisen_parameter": 0.55, "slope_cm-1_per_GPa": 5.1, "kinetic_energy_and_motion": "B 52%, C 48%; stretches B–C"}, {"frequency_cm-1": 1160, "symmetry": "B3u", "allowed_in": "infrared", "gruneisen_parameter": 0.53, "slope_cm-1_per_GPa": 5.0, "kinetic_energy_and_motion": "B 56%, C 44%; stretches B–C"}, {"frequency_cm-1": 1164, "symmetry": "Ag", "allowed_in": "Raman", "gruneisen_parameter": 0.52, "slope_cm-1_per_GPa": 4.9, "kinetic_energy_and_motion": "B 56%, C 44%; stretches B–C"}], "bulk_modulus_GPa": 123, "percent_change_of_axes_for_1_percent_of_volume": {"a": 0.2, "b": 0.66, "c": 0.14}}, "structure": {"cell": {"a": 4.616, "b": 7.204, "c": 2.766}, "sites": [["Mg", "2a", 0, 0, 0], ["B", "4g", 0.3819, 0.23, 0], ["C", "4g", 0.2869, 0.7205, 0]], "relaxed_in": "r²SCAN", "starting_structure": "a calculated one from the Materials Project"}, "ground_state": {"method": "r²SCAN", "program": "dft", "energy_above_hull_meV_per_atom": 0, "magnetic_order": "none"}, "notes_on_the_results": {"notes": ["A separate calculation of its harmonic spectrum, by frozen waves, found no imaginary mode at its own wavevectors."]}, "run_times": {"this_property": ["r²SCAN relaxation in a fixed cell, 6 runs (10 atoms, 400 k-points): from 6 s (2 steps) to 12 s (4 steps) on 16 vCPUs (AMD EPYC), summing to 47 s.", "r²SCAN DFPT Γ-point phonons with their ground state, 3 runs (10 atoms, 168 k-points): 7 to 24 s each on 16 vCPUs, summing to 40 s.", "Together these used 23 vCPU-minutes."]}}